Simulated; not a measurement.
{"material": "amorphous Ti₄₀La₃₄Al₂₆ oxide", "nominal_atomic_percent": {"Al": 9.63, "La": 12.59, "O": 62.96, "Ti": 14.81}, "how_its_cells_were_made": "The learned potential PET-MAD-S 1.6 cooled 6 melts of about 99 atoms (starting temperature 3500 to 4200 K) at 78 to 92 K/ps, with its pressure corrected to DFT's, to 45% of their starting temperature, and then to 300 K in a few ps. VASP, in r²SCAN+rVV10 without spin, then relaxed each glass's atoms and volume at 0 K. Springs kept the hot anions from pairing. So fast a quench leaves more disorder than a real glass has, and the composition may really crystallise or unmix.", "cell": "Number 1 of 6. One cell's values scatter about the glass's.", "atoms_in_the_cell": {"Al": 10, "La": 12, "O": 63, "Ti": 15}, "structure": {"method": "A learned potential's quench, last relaxed in r²SCAN+rVV10 by our DFT code.", "cubic_cell_side_angstrom": 10.971, "positions_angstrom": {"Al": [[10.53, 1.61, 8.47], [7.68, 0.8, 1.12], [0.29, 4.31, 9.4], [10.31, 6.68, 5.05], [7.57, 8.06, 6.12], [8.69, 7.97, 0.02], [1.87, 9.0, 9.21], [2.04, 0.18, 3.1], [4.35, 0.79, 6.34], [9.84, 0.69, 5.97]], "La": [[2.14, 4.27, 1.89], [5.27, 9.91, 3.62], [5.88, 7.02, 1.26], [1.47, 9.72, 5.89], [1.56, 2.82, 5.91], [9.0, 9.63, 3.28], [7.22, 1.18, 8.34], [4.84, 4.28, 7.64], [2.05, 8.04, 1.69], [8.28, 4.6, 10.15], [2.52, 1.44, 9.47], [8.72, 4.51, 6.75]], "O": [[4.62, 5.92, 5.81], [5.43, 0.03, 7.51], [6.58, 3.04, 6.51], [4.77, 6.27, 9.15], [2.42, 4.99, 7.01], [0.02, 3.04, 2.45], [3.2, 3.36, 3.96], [9.63, 6.5, 0.11], [10.29, 3.48, 10.73], [10.2, 10.12, 5.23], [10.03, 5.17, 8.52], [3.54, 6.11, 0.96], [9.33, 0.12, 7.9], [7.03, 5.63, 8.0], [3.13, 7.94, 6.98], [9.47, 9.34, 10.21], [10.57, 4.89, 4.89], [2.19, 9.42, 3.44], [3.68, 0.65, 2.61], [8.83, 4.81, 2.22], [4.77, 7.64, 3.3], [2.69, 6.06, 4.07], [2.95, 10.15, 8.41], [9.44, 0.63, 1.12], [6.22, 2.6, 3.23], [8.06, 0.94, 5.68], [1.7, 2.42, 0.5], [1.59, 5.03, 10.3], [7.31, 2.52, 0.93], [1.59, 9.8, 10.77], [6.34, 4.73, 0.62], [4.9, 9.34, 1.05], [0.63, 6.07, 1.97], [8.06, 7.94, 1.66], [7.11, 10.95, 2.55], [7.25, 8.99, 4.7], [10.67, 8.78, 1.44], [5.93, 5.24, 3.07], [10.23, 2.25, 5.02], [9.89, 7.39, 3.55], [0.39, 0.97, 6.98], [0.84, 7.25, 5.72], [3.91, 3.81, 9.89], [8.26, 8.5, 7.73], [7.05, 10.87, 10.65], [8.09, 3.54, 4.29], [4.35, 3.13, 1.55], [0.87, 2.93, 8.47], [6.39, 3.16, 9.34], [7.27, 7.3, 10.18], [0.8, 0.34, 1.85], [9.07, 2.63, 8.27], [8.73, 6.73, 5.85], [4.71, 1.15, 10.47], [3.51, 2.09, 7.16], [2.46, 7.55, 9.92], [0.45, 8.96, 8.15], [1.87, 0.87, 4.69], [3.91, 10.12, 5.8], [0.06, 0.87, 10.03], [5.92, 8.04, 6.94], [5.29, 9.0, 9.24], [5.18, 1.28, 4.87]], "Ti": [[10.93, 2.08, 0.79], [4.36, 2.24, 3.18], [6.28, 7.18, 8.63], [6.92, 2.15, 4.99], [10.91, 10.3, 0.49], [7.05, 3.97, 2.27], [2.53, 6.45, 6.02], [3.15, 5.91, 10.16], [9.66, 9.38, 8.39], [9.85, 6.43, 1.95], [4.46, 9.25, 7.45], [5.26, 3.04, 10.84], [9.88, 3.57, 3.82], [4.52, 6.01, 4.05], [5.33, 10.29, 10.58]]}}, "density": {"method": "The volume that VASP's r²SCAN+rVV10 gave after the learned potential's quench.", "known_error": "It was 4% from the measured density (root mean square) in 45 oxide glasses and dense films.", "g_per_cm3": 4.61}, "thermal_conductivity": {"method": "Calculated by the harmonic theory of Allen and Feldman, in r²SCAN+rVV10 without spin, by our plane-wave PAW DFT code. That relaxed the cell's atoms again at its volume, to 0.003 eV/Å, and found its force constants by perturbation theory, at 500 eV and Γ. They were interpolated to 4×4×4 wavevectors, with the long-ranged forces of the Born charges. A mode's diffusivity sums its couplings to the others by the heat flux, and we gave that sum's delta function a Gaussian's standard deviation of 1.1 meV, which is four spacings of the lower half of the modes. The modes have Bose–Einstein statistics, and the structure is frozen at every temperature. Anharmonicity, the long free paths of sound waves, any electrons' heat and a film's interfaces are left out.", "known_error": "It usually reads low, and it failed its check on films. For about 55 bulk oxide glasses at room temperature, it gave a median 0.8 of the measured value, and 0.65 to 1.1 for eight in ten. About a quarter of those were measured as diffusivities, which we multiplied by our own heat capacities. For 19 oxide and nitride films the median was 0.8 too, but that range was 0.5 to 1.6, and it predicted the changes between one laboratory's films no better than assuming none. In–Zn and In–Ga–Zn oxides read 0.45 to 0.75, and no oxide of Hf or Zr could be checked. Other temperatures are nearly unchecked, and the cold values can be much lower still, as Si₃N₄'s was at 100 K.", "at_300_k_w_per_m_k": 0.903, "along_x_y_and_z_at_300_k_w_per_m_k": [0.926, 0.887, 0.895], "by_temperature_w_per_m_k": {"100 K": 0.44, "150 K": 0.619, "200 K": 0.746, "250 K": 0.837, "300 K": 0.903, "400 K": 0.986, "500 K": 1.03, "600 K": 1.06}}, "dielectric_response": {"method": "Perturbation theory in r²SCAN+rVV10 by our DFT code, on a shifted 2×2×2 mesh, with the ions' part from the harmonic modes at Γ. One soft mode can dominate that part in a cell.", "known_error": "These weren't themselves checked against measurements. In 356 oxide cells both constants were a median 2% above those of a method in VASP, whose static constant erred by about 25% against measured oxides. That one was 1.6 to 1.8 times too high for five of nine films with much La or Zr, and only 0.4 to 0.6 of the four highest measured constants, those of Nb₂O₅, SrTa₂O₆, LaLuO₃ and a bismuth borate.", "electronic_dielectric_constant": 4.15, "static_dielectric_constant": 18.3, "mean_born_charges_e": {"Al": 3.01, "La": 4.21, "O": -2.36, "Ti": 4.52}}, "run_times": ["r²SCAN+rVV10 relaxation, perturbation theory with a field and Allen–Feldman sums in our DFT code (100 atoms): 499 s on 16 vCPUs (AMD EPYC)."]}